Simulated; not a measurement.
{"formula": "BaCa2V2O8", "space_group": "R-3", "property": "lattice thermal conductivity", "of": {"temperature_K": 600}, "method": {"name": "the phonons' Boltzmann equation with three-phonon, four-phonon and isotope scattering, and wave-like tunnelling between branches, on forces from r²SCAN", "program": "The DFT code, phono3py 4.13 and FourPhonon 1.3, with our own scripts for the force constants", "known_error": "In our test of r²SCAN near 300 K on 7 crystals with such strongly damped phonons, it was typically a factor of 1.4 from the measured value, and mostly too low."}, "notes": ["The crystal is taken as perfectly ordered, and any mixing of its elements on one kind of site, as in a solid solution, would usually lower the conductivity, and greatly if their masses differ widely.", "The conductivity is a mean over directions, for the perfect lattice as it is at 0 K, whether or not that survives to this temperature.", "The force constants were fitted to the forces in 108 randomly displaced supercells, with Born charges found by perturbation theory with r²SCAN.", "The strongest bonds set the cubic forces' share, which says little of a loosely held atom.", "The carriers' medians are weighted by the heat that each mode carries, and that of the free path needn't be the product of the other two. These medians follow whichever modes still carry the heat, so more scattering can raise them.", "Branches are counted from the lowest at each wavevector.", "The phonons' mesh has 729 wavevectors, and a listed mode's share of the heat is that of all its equivalent wavevectors together. The modes nearest Γ also stand for the longer waves that the mesh misses, so their shares, and those of the lowest frequencies, depend on the mesh. The four-phonon rates are sampled at random, so the lifetime and share of a mode that is scattered mostly that way can be far off.", "Tunnelling between branches is in the conductivity, and is left out of the shares of the heat and of the medians.", "An element's sites are numbered in the order in which the structure lists them.", "Wavevectors q are in the reciprocal axes of the conventional cell.", "The remaining notes are on the crystal's structure and ground state.", "In our tests on thirteen oxides of pentavalent V, the gap in r²SCAN was from 13% narrower than the measured one to 30% wider, and more often wider."], "caution": "Some of these results are doubtful; see the notes after them.", "values": {"conductivity_W_per_m_K": 1.4, "conductivity_by_axis_W_per_m_K": {"a": 1.3, "b": 1.3, "c": 1.6}, "isotopically_pure_conductivity_W_per_m_K": 1.4, "conductivity_in_100_nm_grains_W_per_m_K": 1.3, "conductivity_by_axis_within_one_100_nm_grain_W_per_m_K": {"a": 1.3, "b": 1.3, "c": 1.5}, "frequency_below_which_heat_is_carried_in_100_nm_grains_cm-1": {"50%": 98, "90%": 806}, "percent_of_heat_by_the_lowest_three_branches_in_100_nm_grains": 47, "lattice_thermal_diffusivity_mm2_per_s": 0.51, "isochoric_heat_capacity_MJ_per_m3_K": 2.79, "heat_carriers": {"median_free_path_nm": 1.9, "median_speed_km_per_s": 2.4, "median_lifetime_ps": 0.95, "percent_of_heat_capacity_that_carries_half_the_heat": 1.7}, "frequency_below_which_heat_is_carried_cm-1": {"50%": 77, "90%": 800}, "percent_of_heat_by_frequency_cm-1": {"0 to 100": 56, "100 to 200": 17, "200 to 300": 7, "300 to 400": 6, "400 to 500": 3, "500 to 600": 0, "600 to 700": 0, "700 to 800": 3, "800 to 900": 8, "over 900": 2}, "percent_of_heat_by_branch": {"1": 17, "2": 18, "3": 17, "4": 3, "5": 4, "6": 3, "7 to 39": 37}, "modes_that_carry_the_most_heat": [{"branch": 3, "at": "q = (1/9, 0, 0)", "equivalent_wavevectors": 6, "frequency_cm-1": 43, "speed_km_per_s": 5.5, "lifetime_ps": 4.8, "percent_of_heat": 6.3}, {"branch": 1, "at": "q = (1/9, 0, 0)", "equivalent_wavevectors": 6, "frequency_cm-1": 21, "speed_km_per_s": 2.9, "lifetime_ps": 12, "percent_of_heat": 4.8}, {"branch": 2, "at": "q = (1/9, 0, 0)", "equivalent_wavevectors": 6, "frequency_cm-1": 28, "speed_km_per_s": 3.8, "lifetime_ps": 7.0, "percent_of_heat": 4.4}, {"branch": 2, "at": "q = (1/9, 0, 1/3)", "equivalent_wavevectors": 6, "frequency_cm-1": 33, "speed_km_per_s": 3.5, "lifetime_ps": 6.9, "percent_of_heat": 3.0}, {"branch": 3, "at": "q = (0, 1/9, 1/3)", "equivalent_wavevectors": 6, "frequency_cm-1": 58, "speed_km_per_s": 5.5, "lifetime_ps": 2.3, "percent_of_heat": 2.5}, {"branch": 3, "at": "q = (1/9, 0, 1/3)", "equivalent_wavevectors": 6, "frequency_cm-1": 52, "speed_km_per_s": 5.2, "lifetime_ps": 1.8, "percent_of_heat": 1.8}, {"branch": 3, "at": "q = (0, 0, 1/3)", "equivalent_wavevectors": 2, "frequency_cm-1": 33, "speed_km_per_s": 5.8, "lifetime_ps": 4.9, "percent_of_heat": 1.8}, {"branch": 1, "at": "q = (1/9, 0, 1/3)", "equivalent_wavevectors": 6, "frequency_cm-1": 31, "speed_km_per_s": 3.4, "lifetime_ps": 4.1, "percent_of_heat": 1.7}], "heat_capacity_weighted_anharmonic_linewidth_percent_of_frequency": 6.4, "cubic_forces_at_classical_thermal_displacements_percent_of_harmonic": 21, "four_phonon_percent_of_heat_carrying_phonons_scattering": 22, "tunnelling_percent_of_conductivity": 40}, "structure": {"cell": {"a": 5.562, "c": 19.838}, "sites": [["Ba", "3a", 0, 0, 0], ["Ca", "6c", 0, 0, 0.199], ["V", "6c", 0, 0, 0.4115], ["O", "6c", 0, 0, 0.3264], ["O", "18f", 0.0096, 0.4191, 0.2269]], "relaxed_in": "r²SCAN", "starting_structure": "a calculated one from the Open Quantum Materials Database"}, "ground_state": {"method": "r²SCAN", "program": "dft", "energy_above_hull_meV_per_atom": 0, "magnetic_order": "none"}, "notes_on_the_results": {"notes": ["The conductivity would be 23% higher without four-phonon scattering, and unchanged in the relaxation-time approximation.", "Our own correction for the longest sound waves, which phono3py's mesh samples poorly, gives 8% of the conductivity.", "The grains' walls are taken to scatter every phonon. The conductivity in grains includes 0.57 W/(m K) of tunnelling, which was calculated again with the walls' scattering added to the modes' widths. The values by axis within one grain include tunnelling.", "Tunnelling isn't calculated again for the mean values without four-phonon scattering and with one isotope of each element, but is held at 0.57 W/(m K).", "By the fitted force constants, the lowest optical mode at Γ is 87 cm⁻¹, moving the atoms mostly perpendicular to c, with 62% of its kinetic energy on Ba and 25% on O (19% on O1); and the lowest mode of the waves that double the cell, at q = (0, 1/2, 1), is 52 cm⁻¹, moving the atoms mostly perpendicular to c, with 63% of its kinetic energy on Ba, 17% on O (14% on O2) and 12% on Ca. A mode can be low because its atoms are heavy, so these shares needn't show which atom is held most loosely.", "At 600 K its phonons are strongly damped. Heat then also shifts their frequencies, which is left out, and can change the value by a third or more.", "A separate calculation of its harmonic spectrum, by frozen waves, found no imaginary mode at its own wavevectors."]}, "run_times": {"this_property": ["Drawing of randomly displaced supercells: 2 s on 4 vCPUs (AMD EPYC).", "r²SCAN single point, 58 runs: from 11 s (39 atoms, 6 k-points) to 24 s (39 atoms, 12 k-points) on 4 vCPUs (AMD EPYC), summing to 17 min.", "r²SCAN single point, 54 runs: from 5 s (52 atoms, 2×2×2 k-mesh) to 17 s (65 atoms, 2×2×2 k-mesh) on 16 vCPUs (AMD EPYC), summing to 9.2 min.", "r²SCAN DFPT permittivity and Born charges with their ground state (13 atoms, 4×4×4 k-mesh, further k-points of its own for the field's response): 10 s on 16 vCPUs (AMD EPYC).", "phono3py and FourPhonon, phonon Boltzmann transport with three-phonon scattering and randomly sampled four-phonon processes, after a fit of force constants to given forces (13 atoms, 729 three-phonon q-points): 4.8 min on 16 vCPUs (Intel Xeon).", "Together these used 4.9 vCPU-hours."]}}